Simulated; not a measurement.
{"formula": "Na3CmF8", "space_group": "I4/mmm", "property": "plasma frequency and Fermi velocity", "method": {"name": "r²SCAN", "program": "The DFT code and BoltzTraP2 26.3.1", "known_error": "In our tests on 28 metals, its plasma frequencies missed the measured ones by 13% in the median and were mostly too high, most of all in the magnets Fe and FeSn, at 1.7 and 2.6 times the measured."}, "notes": ["BoltzTraP2 interpolated the bands from 301 irreducible k-points. The sums over the Fermi surface are at 300 K, without spin–orbit coupling. The plasma frequency is Drude's, unscreened. All electrons are taken to have one mean free path λ, which isn't calculated. Correlations that make electrons heavier are left out.", "In reality an actinide's 5f bands are much changed by spin–orbit coupling and by correlation, which are left out, so these figures are only a rough guide wherever those bands reach the Fermi level.", "These are the figures of the magnetic order that is given, and can change much with that order.", "The remaining notes are on the crystal's structure and ground state.", "Nearly all the compounds of Cm from which the hull is built are copies of like elements' compounds, so a missing competing phase is likelier than usual.", "A partly filled 5f shell has several states in r²SCAN, and a calculation can end in one that is up to 0.1 eV per atom above the lowest, with another gap and another ranking of the magnetic orders.", "The ground state's moments on curium are the spins alone, without the orbital moments that spin–orbit coupling brings. The real moments on curium, and their order, may be quite different, or they may vanish.", "r²SCAN can choose the wrong magnetic order in a metal."], "caution": "The crystal's structure or ground state is in some doubt; see the notes after the results.", "structure": {"cell": {"a": 5.358, "c": 10.841}, "sites": [["Na", "2a", 0, 0, 0], ["Na", "4d", 0, 0.5, 0.25], ["Cm", "2b", 0, 0, 0.5], ["F", "16m", 0.2355, 0.2355, 0.3818]], "relaxed_in": "r²SCAN", "starting_structure": "a calculated one, made by putting other elements into a structure from the Materials Project or the Crystallography Open Database, with its cell estimated from like compounds, by learned potentials and a fit to DFT's volumes"}, "values": {"plasma_frequency_eV": 1.07, "rms_fermi_velocity_1e5_m_per_s": 1.23, "resistivity_times_mean_free_path_1e-16_ohm_m2": 57.0, "lowest_plasma_frequency_eV": 0.21, "highest_plasma_frequency_eV": 1.3, "resistivity_times_mean_free_path_along_best_axis_1e-16_ohm_m2": 38.9, "resistivity_times_mean_free_path_along_worst_axis_1e-16_ohm_m2": 830, "spin_polarisation_of_current_percent": 100}, "ground_state": {"method": "r²SCAN", "program": "dft", "energy_above_hull_meV_per_atom": 0, "magnetic_order": "ferromagnetic", "kind_of_order_is_decided_in_this_method": false}, "notes_on_the_results": {"notes": ["The plasma frequency is 1.30 eV in the ab plane and 0.21 along c, with a root mean square of 1.07.", "The resistivity times λ is 38.9 × 10⁻¹⁶ Ω m² in the ab plane and 830 along c, with a harmonic mean of 57.0.", "The mean plasma frequency is 1.07 eV for the majority spin and 0.00 eV for the minority spin, which add in squares. In these sums the two spins have 0.38 and 0.00 states per eV and atom. With one relaxation time, the current's spin polarisation is 100%, in favour of the majority spin.", "The remaining notes are on the crystal's structure and ground state.", "The magnetic order is undecided, since the lowest states are too close to rank with confidence.", "The ground state's Fermi level lies about 0.2 eV below a gap of about 0.6 eV, with 1 hole between them for every 12 atoms. r²SCAN puts the filled 5f levels of curium too high and the empty ones too low, which can close a gap, and then makes its magnetic order unreliable. Such salts are usually insulators, so the real crystal may well have a gap."]}, "run_times": {"this_property": ["r²SCAN single point with band energies, 5 runs (12 atoms, 1,024 k-points, spin-polarised): from 33 s (bands at 320 k-points) to 64 s (bands at 301 k-points) on 16 vCPUs (Intel Xeon), summing to 4.3 min.", "BoltzTraP2, band interpolation and Boltzmann transport, 3 runs (12 atoms, 8 bands): from 3 s (50 irreducible k-points) to 4 s (301 irreducible k-points) on 4 vCPUs (AMD EPYC), summing to 10 s.", "Together these used 69 vCPU-minutes."]}}